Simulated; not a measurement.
{"formula": "CuSc5Se8", "space_group": "F-43m", "property": "phonon spectrum", "method": {"name": "harmonic phonons by finite displacements in r²SCAN", "program": "The DFT code for the forces and phonopy 4.13 for the interpolation, with our own scripts for the force constants and sums", "known_error": "In our tests of r²SCAN on insulators without moments, the highest optical frequency at Γ, without any longitudinal shift, was typically 1.3% from the measured one (91 crystals) and the entropy at 298 K 1.2% (62), with nine in ten within about 6 and 4%, but one soft polar mode was 30% too low."}, "notes": ["The force constants are from frozen waves at 3 distinct wavevectors, on a superlattice that is at least 15 Å across.", "The LO–TO splitting is from Born charges and ε∞ found by perturbation theory with r²SCAN.", "The optical frequencies at Γ are without the shift of the longitudinal modes.", "The sums over the modes are given whether or not the crystal survives to each temperature, and leave out anharmonicity and thermal expansion.", "An instability between the calculated wavevectors could be missed, as could a weak one to a uniform strain.", "The Debye temperature is that of a Debye spectrum with the same mean frequency, and can lie far from the usual one, which rests on the sound waves.", "The dispersion's lines are in the reciprocal axes of the conventional cell, and run from Γ up to the wave that doubles the primitive cell. A point with * is interpolated, which is least sure for the lowest branches, and can make a real mode imaginary. At ζ = 0 the longitudinal modes have their shift for that direction.", "The remaining notes are on the crystal's structure and ground state.", "r²SCAN puts Cu's and Ag's filled d levels too high, so such a compound's gap is typically 0.6 to 1.1 eV too narrow, and can close."], "structure": {"cell": {"a": 11.087}, "sites": [["Cu", "4a", 0, 0, 0], ["Sc", "4c", 0.25, 0.25, 0.25], ["Sc", "16e", 0.6307, 0.6307, 0.6307], ["Se", "16e", 0.3832, 0.3832, 0.3832], ["Se", "16e", 0.8719, 0.8719, 0.8719]], "relaxed_in": "r²SCAN", "starting_structure": "a calculated one from the Alexandria database"}, "values": {"has_imaginary_modes": false, "highest_frequency_cm-1": 308, "optical_frequencies_at_gamma_cm-1": [71, 71, 71, 84, 84, 84, 100, 100, 100, 110, 110, 118, 118, 118, 123, 123, 150, 150, 150, 172, 172, 172, 187, 187, 187, 190, 195, 195, 195, 197, 197, 221, 265, 265, 265, 290, 290, 290, 302], "highest_longitudinal_frequency_at_gamma_cm-1": 308, "frequencies_at_zone_boundary_cm-1": {"L": [41, 41, 62, 62, 65, 86, 86, 90, 98, 98, 107, 113, 115, 115, 120, 124, 124, 124, 130, 130, 149, 149, 168, 168, 168, 186, 193, 193, 197, 197, 197, 199, 213, 213, 248, 255, 255, 271, 275, 275, 302, 304], "X": [55, 55, 61, 61, 86, 90, 90, 90, 92, 97, 107, 107, 112, 118, 122, 123, 124, 124, 134, 134, 146, 146, 165, 166, 166, 182, 192, 193, 193, 194, 199, 218, 218, 234, 238, 256, 256, 268, 269, 275, 275, 304]}, "dispersion_cm-1": {"(ζ, 0, 0)": {"ζ = 0": [0, 0, 0, 71, 71, 71, 84, 84, 85, 100, 100, 100, 110, 110, 118, 118, 118, 123, 123, 150, 150, 150, 172, 172, 172, 187, 187, 187, 190, 195, 195, 197, 197, 221, 227, 265, 265, 290, 290, 290, 302, 308], "ζ = 1/2*": [37, 37, 63, 67, 67, 77, 86, 88, 88, 97, 102, 102, 104, 120, 122, 122, 122, 123, 129, 148, 148, 148, 168, 168, 168, 189, 190, 191, 191, 195, 204, 205, 205, 209, 236, 262, 262, 283, 283, 283, 289, 305], "ζ = 1": [55, 55, 61, 61, 86, 90, 90, 90, 92, 97, 107, 107, 112, 118, 122, 123, 124, 124, 134, 134, 146, 146, 165, 166, 166, 182, 192, 193, 193, 194, 199, 218, 218, 234, 238, 256, 256, 268, 269, 275, 275, 304]}, "(ζ, ζ, 0)": {"ζ = 0": [0, 0, 0, 71, 71, 71, 84, 84, 85, 100, 100, 100, 110, 110, 118, 118, 118, 123, 123, 150, 150, 150, 172, 172, 172, 187, 187, 187, 190, 195, 195, 197, 197, 221, 227, 265, 265, 290, 290, 290, 302, 308], "ζ = 1/2*": [39, 53, 63, 68, 71, 82, 86, 87, 93, 95, 98, 109, 115, 118, 121, 124, 124, 127, 129, 137, 144, 150, 164, 168, 171, 188, 191, 193, 195, 197, 200, 203, 213, 213, 242, 256, 260, 273, 274, 280, 294, 302], "ζ = 1": [55, 55, 61, 61, 86, 90, 90, 90, 92, 97, 107, 107, 112, 118, 122, 123, 124, 124, 134, 134, 146, 146, 165, 166, 166, 182, 192, 193, 193, 194, 199, 218, 218, 234, 238, 256, 256, 268, 269, 275, 275, 304]}, "(ζ, ζ, ζ)": {"ζ = 0": [0, 0, 0, 71, 71, 71, 84, 84, 85, 100, 100, 100, 110, 110, 118, 118, 118, 123, 123, 150, 150, 150, 172, 172, 172, 187, 187, 187, 190, 195, 195, 197, 197, 221, 227, 265, 265, 290, 290, 290, 302, 308], "ζ = 1/4*": [27, 27, 62, 68, 69, 69, 86, 86, 91, 95, 95, 104, 114, 114, 121, 122, 122, 125, 125, 144, 151, 151, 169, 170, 170, 187, 192, 192, 192, 196, 196, 201, 201, 210, 237, 262, 262, 282, 282, 286, 299, 307], "ζ = 1/2": [41, 41, 62, 62, 65, 86, 86, 90, 98, 98, 107, 113, 115, 115, 120, 124, 124, 124, 130, 130, 149, 149, 168, 168, 168, 186, 193, 193, 197, 197, 197, 199, 213, 213, 248, 255, 255, 271, 275, 275, 302, 304]}}, "density_of_states": {"bin_width_cm-1": 20, "percent_of_modes": [0, 1, 3, 8, 12, 9, 13, 5, 7, 14, 6, 2, 5, 7, 4, 2]}, "mean_frequency_cm-1": 160, "mean_frequency_by_element_cm-1": {"Cu": 105, "Sc": 203, "Se": 140}, "debye_temperature_of_the_mean_frequency_K": 306, "widest_gap_cm-1": 11, "branch_groups": [{"branches": 22, "range_cm-1": [0, 151], "kinetic_energy_percent": {"Se": 72, "Sc": 16, "Cu": 12}}, {"branches": 3, "range_cm-1": [162, 172], "kinetic_energy_percent": {"Se": 81}}, {"branches": 17, "range_cm-1": [182, 308], "kinetic_energy_percent": {"Sc": 66, "Se": 33}}], "zero_point_energy_meV_per_atom": 29.7, "vibrational_free_energy_meV_per_atom": {"50 K": 29, "100 K": 25, "200 K": 5, "298 K": -27, "600 K": -166, "1000 K": -409}, "vibrational_entropy_J_per_K_mol_atoms": {"50 K": 4.0, "100 K": 12.3, "200 K": 25.9, "298 K": 35.0, "600 K": 51.9, "1000 K": 64.6}, "isochoric_heat_capacity_J_per_K_mol_atoms": {"50 K": 7.9, "100 K": 16.3, "200 K": 22.0, "298 K": 23.5, "600 K": 24.6, "1000 K": 24.8}, "isochoric_specific_heat_at_298_K_J_per_g_K": 0.358, "mean_on_site_force_constant_N_per_m": {"Cu": 46, "Sc": 123, "Se": 107}, "rms_displacement_along_one_axis_at_298_K_Å": {"Cu": 0.124, "Sc": 0.102, "Se": 0.1}, "rms_displacement_along_one_axis_at_0_K_Å": {"Cu": 0.053, "Sc": 0.049, "Se": 0.044}}, "ground_state": {"method": "r²SCAN", "program": "dft", "energy_above_hull_meV_per_atom": 49, "magnetic_order": "none"}, "notes_on_the_results": {"notes": ["The zone's boundary is listed only where a wave doubles the cell. The softest mode there has 70% of its kinetic energy on Se and 24% on Sc, and moves the atoms mostly across the wavevector."]}, "run_times": {"this_property": ["r²SCAN single point, 7 runs (14 atoms, 4×4×4 k-mesh): 20 to 55 s each on 4 vCPUs (AMD EPYC), summing to 5.6 min.", "r²SCAN single point, 18 runs (28 atoms, 32 k-points): 23 to 31 s each on 16 vCPUs (AMD EPYC), summing to 8.2 min.", "r²SCAN DFPT permittivity and Born charges with their ground state (14 atoms, 4×4×4 k-mesh, further k-points of its own for the field's response): 18 s on 16 vCPUs (AMD EPYC).", "phonopy, phonon spectrum and thermal properties from given force constants (14 atoms): 2 s on 4 vCPUs (AMD EPYC).", "phonopy, phonon density of states from given force constants (14 atoms): 2 s on 4 vCPUs (AMD EPYC).", "phonopy, phonon dispersion from given force constants (14 atoms): 2 s on 4 vCPUs (AMD EPYC).", "Together these used 2.6 vCPU-hours."]}}